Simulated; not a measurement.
{"property": "XPS core-level shifts at a defect", "host": "zinc-blende GaP", "formula": "GaP", "space_group": "F-43m", "defect": "O on a site of P", "symbol": "O_P(+1)", "charge": 1, "series": ["Core-level shifts of the host's atoms around a guest on a site of P in zinc-blende GaP"], "method": "Every value is calculated by DFT, and not measured, in the plane-wave PAW program VASP 6.6.1. The cell has 216 sites, on a lattice from r²SCAN in our DFT code, with one mean-value k-point, a cutoff of 410 eV, a finer grid for the density than usual and the PAW files Ga_GW, O and P_GW. The Ga that gets a hole has Ga_d_GW instead, whose d shell is in the valence, both with the hole and without, but not in the relaxation or the table of atoms. The start is the lowest state of this charge in an earlier search of many sites, shapes and spins, in r²SCAN and HSE06. Its relaxation is in the meta-GGA r²SCAN, as a closed shell. That state's bonds, charges and core levels are used to choose at most three atoms, within 5.5 Å of the defect. On that structure, r²SCAN, the screened hybrid HSE06 and the GGA PBEsol give each one's binding energy as the difference of two total energies (ΔSCF), without and with a whole core hole. Its electron leaves the cell, the valence electrons relax, and the atoms and the other core electrons are held. The hole has no spin, and there is no spin–orbit coupling. Such an energy holds a constant of the PAW file, so only its shift is given, from a reference in the same supercell. Our own code aligns each cell with the perfect one by its far atoms' core levels, and takes out the potential of a charged defect's images, as Kumagai and Oba's point charges (Phys. Rev. B 89, 195205) in the crystal's calculated static permittivity. Bader charges are from critic2, with the smooth valence density summed in the whole density's basins, so they can differ from all-electron ones. The warm-ups start from neutral atoms' density, which in a charged cell draws a harmless warning from VASP's mixer (BRMIX).", "definitions": "A positive shift is to a higher binding energy. It's that between two peaks of one sample, with one Fermi level, in the limit of few defects. A defect that moves the Fermi level also moves all the peaks together, which isn't counted. A charged defect's own potential is counted, with no screening by free carriers or by a nearby defect of the other sign. The initial-state part is from the Kohn–Sham core level in the ground state, and the screening part is the rest, which is negative where the electrons screen the hole better than at the reference. The final state is the one that an SCF with a closed shell reached, and there are no satellites, widths or intensities. Few atoms lie beside a dilute defect, so a shift doesn't show that its peak could be seen. A small v is a vacancy.", "lab_check": "This method missed its lab check, whose mark was a mean miss of 25%. On 36 shifts of a host's atom with one or two known bonds changed, r²SCAN's mean miss was 0.63 eV, or 56% of the measured shifts' mean size (59% in HSE06 and 52% in PBEsol). Of the 34 that were measured at 0.3 eV or more, it gave 33 the right sign and 1 almost no shift, but it gave the smaller shift of Si–H in silicon the wrong sign. All are lines of O, C, Si, Ge or As, so no metal's line was checked, and none was measured at a lone defect in a bulk crystal. They are of the same bond at a surface, at an interface or in a film, where its strain, screening and charge differ. Our shift was too large in 13 of the 14 where our defect was charged (mostly O–H), and too small in 15 of the 22 where it was neutral. On 6 shifts between two forms of a guest, mostly in heavily doped or implanted samples, r²SCAN's mean miss was 2.55 eV (89%), with every sign right. Most of that miss is from two shifts in SiO₂ between forms of opposite charge, which it made about 2.5 times too large.", "known_error": "In our tests in r²SCAN, a cell about twice as large moved 35 shifts at 16 charged defects by a mean 0.02 eV (1.5% of their mean size) and at most 0.08, and 12 shifts at 6 neutral ones by a mean 0.04 eV (6%) and at most 0.15, at a deep defect in silicon. A cutoff of 600 eV with harder PAW files for the light elements moved 20 shifts by a mean 0.01 eV (0.7%). Like atoms' core levels in the perfect cells differ by up to 0.04 eV, and mostly by under 0.01, so a shift of under 0.1 eV means little. Searching 61 defects again, with three times the random moves, found a lower state at 7 of their 183 stable charges (4%).", "notes": ["O's own line isn't given, as this defect is the reference for O's other forms in this crystal.", "With one k-point, atoms that should be alike beside a deep defect in silicon can differ in their places and shifts, and the most shifted of them is the one given. This host has shown the same error.", "In our tests on a few gas molecules, the frozen core of this PAW file for P made P 2p shifts about 8% larger than all-electron ΔSCF's in PySCF."], "lines": [{"line": "Ga 2p", "atom": "Ga2", "which": "the Ga whose bonds the defect changes most, or one of several such, which is on or near a site of its own, 2.0 Å from the nearest part of the defect", "neighbours_in_r²SCAN": "1 O at 2.02 Å and 3 P at 2.36 to 2.40 Å", "Bader_charge_in_r²SCAN_e": 1.0, "against": "the line of Ga in the perfect crystal", "shift_eV": {"r²SCAN": 0.68, "HSE06": 0.71, "PBEsol": 0.61}, "agreement_between_methods": "The three methods agree on the sign. They span 0.10 eV, or 15% of their mean size.", "parts_in_r²SCAN_eV": {"initial_state": 0.48, "screening": 0.2}, "alignment_and_images_included_in_r²SCAN_eV": 0.17, "reference_sites_in_r²SCAN": [{"neighbours": "4 P at 2.36 Å", "Bader_charge_e": 0.8}]}, {"line": "P 2p", "atom": "P16", "which": "of the P at and around the defect, the one with the largest initial-state shift, which is on or near a site of its own, 4.2 Å from the nearest part of the defect", "neighbours_in_r²SCAN": "4 Ga at 2.30 to 2.39 Å", "Bader_charge_in_r²SCAN_e": -0.79, "against": "the line of P in the perfect crystal", "shift_eV": {"r²SCAN": 0.45, "HSE06": 0.46, "PBEsol": 0.42}, "agreement_between_methods": "The three methods agree on the sign. They span 0.04 eV, or 9% of their mean size.", "parts_in_r²SCAN_eV": {"initial_state": 0.46, "screening": -0.01}, "alignment_and_images_included_in_r²SCAN_eV": 0.16, "reference_sites_in_r²SCAN": [{"neighbours": "4 Ga at 2.36 Å", "Bader_charge_e": -0.8}]}, {"line": "Ga 2p", "atom": "Ga5", "which": "of the Ga at and around the defect, the one with the largest initial-state shift, which is on or near a site of its own, 3.1 Å from the nearest part of the defect", "neighbours_in_r²SCAN": "3 P at 2.30 Å", "Bader_charge_in_r²SCAN_e": 0.78, "against": "the line of Ga in the perfect crystal", "shift_eV": {"r²SCAN": 0.91, "HSE06": 1.01, "PBEsol": 0.81}, "agreement_between_methods": "The three methods agree on the sign. They span 0.20 eV, or 22% of their mean size.", "parts_in_r²SCAN_eV": {"initial_state": 0.95, "screening": -0.04}, "alignment_and_images_included_in_r²SCAN_eV": 0.16, "reference_sites_in_r²SCAN": [{"neighbours": "4 P at 2.36 Å", "Bader_charge_e": 0.8}]}], "structure_in_r²SCAN": {"shape": "One O lies 0.39 Å from a 4-fold site of P, with 3 Ga at 2.02 to 2.03 Å.", "largest_force_eV_per_Å": 0.03, "triplet_above_the_closed_shell_at_this_structure_and_k_point_eV": 1.57, "primitive_cell_Å": ["2.7260 -2.7260 0.0000", "-2.7260 0.0000 -2.7260", "2.7260 2.7260 0.0000"], "supercell_matrix": [[-3, -6, -3], [-3, 0, 3], [-3, 0, -3]], "nearest_image_Å": 16.4}, "run_times": ["r²SCAN relaxation in VASP, with core levels and a triplet's single point (216 atoms): 1,834 s on 16 vCPUs (AMD EPYC).", "r²SCAN relaxation of the perfect cell in VASP, with core levels (216 atoms): 505 s on 16 vCPUs (AMD EPYC).", "r²SCAN single point in VASP, and its Bader charges in critic2, 2 runs (216 atoms): 823 to 1,054 s each on 16 vCPUs (AMD EPYC).", "r²SCAN single points without a core hole and with each, in VASP, from a semilocal warm-up, 5 runs (216 atoms): 833 to 1,256 s each on 16 vCPUs (AMD EPYC, Intel Xeon).", "HSE06 single point without a core hole, in VASP, from a semilocal warm-up, 5 runs (216 atoms): 1,870 to 2,350 s each on 16 vCPUs (AMD EPYC, Intel Xeon).", "HSE06 single point with a core hole, in VASP, from a semilocal warm-up, 5 runs (216 atoms): 1,678 to 2,709 s each on 16 vCPUs (AMD EPYC).", "PBEsol single points without a core hole and with each, in VASP, from a semilocal warm-up, 5 runs (216 atoms): 366 to 915 s each on 16 vCPUs (AMD EPYC).", "PBEsol single point without a core hole, in VASP, from a semilocal warm-up (216 atoms): 176 s on 16 vCPUs (Intel Xeon)."]}